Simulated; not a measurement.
{"formula": "Rb3Sc2HfTe6", "space_group": "C2/m", "property": "electric field gradients and quadrupole couplings", "method": {"name": "r²SCAN+rVV10", "program": "dft", "known_error": "In our tests on 74 crystals, 83 quadrupole couplings of various elements lay typically 10% from the measured ones, and within 25% four times in five, though small ones can be far off."}, "notes": ["The gradients are for atoms at rest. Vzz is the tensor's principal value of largest size. A coupling is the size of eQVzz/h, for the isotope's tabulated quadrupole moment Q (Stone, IAEA, INDC(NDS)-0833, 2021). A site's number counts its element's sites in the structure's order.", "Spin–orbit coupling is left out, which can move the gradients at and beside Hf and Te. In our tests it moved some heavy elements' by next to nothing, and Bi's in Bi₂Se₃ by over half."], "structure": {"cell": {"a": 7.359, "b": 12.747, "c": 8.797, "beta": 106.19}, "sites": [["Rb", "2a", 0, 0, 0], ["Rb", "4g", 0, 0.3315, 0], ["Sc", "4h", 0, 0.1664, 0.5], ["Hf", "2d", 0, 0.5, 0.5], ["Te", "4i", 0.2355, 0, 0.694], ["Te", "8j", 0.2291, 0.3353, 0.6932]], "relaxed_in": "r²SCAN+rVV10", "starting_structure": "a calculated one from the Alexandria database"}, "values": {"sites": {"Rb1": {"Vzz_1e21_V_per_m2": -4.76, "asymmetry": 0.07, "isotope": "87Rb", "quadrupole_coupling_size_MHz": 15.4, "highest_NQR_line_MHz": 7.69}, "Rb2": {"Vzz_1e21_V_per_m2": -4.75, "asymmetry": 0.03, "isotope": "87Rb", "quadrupole_coupling_size_MHz": 15.3, "highest_NQR_line_MHz": 7.66}, "Sc": {"Vzz_1e21_V_per_m2": -0.64, "asymmetry": 0.04, "Vzz_axis": "at 55° to its shortest bond (to Te)", "isotope": "45Sc", "quadrupole_coupling_size_MHz": 3.41, "highest_NQR_line_MHz": 0.731}, "Hf": {"Vzz_1e21_V_per_m2": -2.85, "asymmetry": 0.07, "isotope": "177Hf", "quadrupole_coupling_size_MHz": 232, "highest_NQR_line_MHz": 49.8}, "Te1": {"Vzz_1e21_V_per_m2": 3.5, "asymmetry": 0.58}, "Te2": {"Vzz_1e21_V_per_m2": 3.45, "asymmetry": 0.63}}}, "ground_state": {"method": "r²SCAN+rVV10", "program": "dft", "energy_above_hull_meV_per_atom": 21, "magnetic_order": "none"}, "notes_on_the_results": {"notes": ["At Rb1, Rb2, Hf, Te1 and Te2, a coarser mesh of k-points may change the gradient by up to a quarter, or by 0.04 × 10²¹ V/m² where it is small.", "The remaining notes are on the crystal's structure and ground state.", "The ground state's Fermi level lies about 0.3 eV above a gap of about 1.0 eV, with 1 electron between them for every 12 atoms."]}, "run_times": {"this_property": ["r²SCAN+rVV10 single point with electric field gradients, 2 runs (12 atoms): 21 s (245 k-points) and 45 s (504 k-points) on 16 vCPUs (Intel Xeon)."]}}